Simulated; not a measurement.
{"subject": "Segregation of Si in place of Cu to the Σ5 (310)[001] symmetric tilt boundary of CuAl2 (θ phase)", "series": ["Guests in place of Cu at the Σ5 (310)[001] symmetric tilt boundary of CuAl2 (θ phase), in which the guest changes", "Si in place of Cu at the grain boundaries of CuAl2 (θ phase), in which the boundary changes"], "method": "Plane-wave PAW r²SCAN, at a cutoff of 450 eV, with no spin–orbit coupling, zero-point energy or entropy. The periodic cell has 168 sites and one guest for every 0.91 nm² of the boundary, 9.6 Å from its images. Its size is fixed, and its second boundary, whose atoms are held, is 13.4 Å away. The learned potential PET-MAD proposed forms at the boundary from 24 starts. r²SCAN relaxed 3 of those forms, mostly the likeliest to be lowest. The perfect crystal, in a cell of 96 sites, was searched likewise. Throughout, the perfect crystal included, the guest replaces one Cu atom. It may prefer another sort of site, which isn't compared here. A guest beside a vacancy wasn't tried, and a large one may lie lower there. Relaxations ran to 0.015 eV/Å, looser than the program's default, on 4 k-points with a Gaussian smearing of 0.25 eV. Each energy is a single point on 23 k-points, at a smearing of 0.15 eV, with a search for lower electronic states, extrapolated to no smearing. In those the program solves a few k-points and interpolates to the rest, which isn't its default, and the search's trials take a coarser mesh. The other cells' meshes are about as dense. The other methods are such single points on r²SCAN's lowest structures, scaled to their own volume of CuAl2: PBEsol (360 eV, lengths × 1.0011) and RPBE (360 eV, lengths × 1.0199). Neighbours are an element's atoms up to 1.25 times as far as its nearest. A segregation energy is a form's energy less that of the guest's lowest form in the perfect crystal, so a negative one means that the boundary binds it. Whether the guest would dissolve or precipitate isn't tested.", "known_errors": "In our tests on 6 cases in conducting compounds, twice the area moved the lowest segregation energy by 0.03 eV on average (3% of the mean size, and at most 0.05 eV), and the change in the work of separation by 0.02 eV on average (2% of the mean size, and at most 0.03 eV). Harder searches on other potentials found a form over 0.05 eV lower, in the bulk or at the boundary, in 1 of 20 random cases, and on the faces in 1 of 20. The wider cells were of NiAl, RuAl and TiN, the searches were in those, ZrN and TaN, and neither had a silicide or an antisite.", "lab_check": "Too few measurements could be compared to pass or fail our segregation energies in conducting compounds. Against the only one, a loosely measured free energy in NiAl, r²SCAN bound the guest too strongly, by 438% of the measured size.", "clean_boundary": {"method": "r²SCAN", "crystal": "θ phase", "sigma": 5, "disorientation_deg": 36.87, "energy_J_m2": 0.273, "excess_volume_A": 0.07, "work_of_separation_J_m2": 2.49, "roomiest_hole_radius_A": 1.96, "roomiest_hole_radius_in_the_bulk_A": 1.85, "repeat_in_coincidence_cells": 1, "found_by": "A search of 829 trials on interatomic potentials, ranked by the learned PET-MAD, varied the grains' slide, the boundary's number of atoms and its repeat, at the crystal's composition. r²SCAN relaxed the lowest candidates, and this is the lowest of those that ended soundly, or the simplest that ties with it."}, "in_the_perfect_crystal": [{"form": "in place of Cu", "r²SCAN": {"site_without_the_guest": {"neighbours": "2 Cu at a mean 2.40 Å and 8 Al at a mean 2.56 Å", "Voronoi_volume_A3": 12.1}, "guest_to_neighbours_A": {"Cu": [2.35, 2.36], "Al": [2.64, 2.64, 2.64, 2.64, 2.64, 2.64, 2.64, 2.64]}, "guest_Voronoi_volume_A3": 13.0, "largest_move_of_the_host_A": 0.09, "guest_Bader_charge_e": -2.14}}], "at_the_boundary": [{"form": "in place of Cu, 2.0 Å from the plane", "such_places_per_nm2": 8.78, "r²SCAN": {"site_without_the_guest": {"neighbours": "2 Cu at a mean 2.40 Å and 8 Al at a mean 2.57 Å", "Voronoi_volume_A3": 12.3}, "guest_to_neighbours_A": {"Cu": [2.29, 2.41], "Al": [2.52, 2.61, 2.62, 2.62, 2.63, 2.64, 2.74]}, "guest_Voronoi_volume_A3": 13.6, "largest_move_of_the_host_A": 0.39, "guest_Bader_charge_e": -1.98, "segregation_energy_eV": -0.03}}, {"form": "in place of Cu, on the plane", "such_places_per_nm2": 4.39, "r²SCAN": {"site_without_the_guest": {"neighbours": "2 Cu at a mean 2.40 Å and 8 Al at a mean 2.57 Å", "Voronoi_volume_A3": 12.3}, "guest_to_neighbours_A": {"Cu": [2.35, 2.35], "Al": [2.63, 2.64, 2.67, 2.67, 2.67, 2.68, 2.71, 2.71]}, "guest_Voronoi_volume_A3": 13.4, "largest_move_of_the_host_A": 0.19, "guest_Bader_charge_e": -2.02, "segregation_energy_eV": 0.1}}], "lowest_form": {"segregation_energy_eV": {"r²SCAN": -0.03, "PBEsol": 0.02, "RPBE": 0.01}, "agreement": "In r²SCAN, PBEsol and RPBE the value is within 0.05 eV of zero."}, "cohesion": {"method": "The cell is parted at a cut whose work is within 3% of the least that was found for the clean boundary, by 13 Å of vacuum, with a dipole correction, and relaxed. The change in the work of separation is the guest's energy on the faces less that in its lowest form at the boundary (Rice and Wang's measure), so a positive one strengthens it and a negative one embrittles it. This is ideal brittle parting, with no plasticity, and it matters only as far as the guest gathers there. r²SCAN relaxed 3 of the potential's forms on the faces.", "lab_check": "Too few measurements could be compared to pass or fail our changes to cohesion in conducting compounds. r²SCAN had the right sign for 0 of 2 guests that mechanical tests find to strengthen NiAl's boundaries, or for 2 of 2 with the guest left where the cut finds it. No other compound was checked.", "with_the_guest_in_its_lowest_form_on_or_just_under_either_face": {"form": "in place of Cu, in the outermost plane of a face that ends in Al and Cu", "r²SCAN": {"site_without_the_guest": {"neighbours": "2 Cu at a mean 2.40 Å and 5 Al at a mean 2.50 Å"}, "guest_to_neighbours_A": {"Cu": [2.33, 2.38], "Al": [2.55, 2.61, 2.66, 2.72, 2.73]}, "largest_move_of_the_host_A": 0.2, "guest_Bader_charge_e": -1.38, "change_in_work_function_eV": -0.11, "segregation_energy_eV": -0.99}, "change_in_work_of_separation_eV_per_guest": {"r²SCAN": -0.96, "PBEsol": -0.86, "RPBE": -0.75}, "at_this_coverage": {"r²SCAN": {"J_m2": -0.17, "percent_of_the_clean_work": -6.8}}, "agreement": "The methods agree on the sign. In r²SCAN, PBEsol and RPBE it lowers the work of separation of the boundary. They span 0.21 eV, or 22% of the largest."}, "with_the_guest_left_where_that_cut_finds_it": "the same form"}, "structure": {"about": "The lowest form at the boundary, relaxed in r²SCAN, in Å, from the guest outwards. The boundary is normal to z.", "cell": [[9.599, 0.0, 0.0], [-2.4, 9.489, 0.0], [0.0, 0.0, 26.702]], "atoms": "Si 0.00 0.00 0.00; Cu -2.29 0.00 -0.04; Cu 2.41 -0.04 0.04; Al 1.24 -0.84 2.03; Al -1.19 1.67 -1.61; Al 1.25 0.21 -2.29; Al -1.18 -1.64 -1.67; Al 1.32 2.25 0.32; Al 1.26 -2.30 -0.30; Al -1.16 1.33 2.09; Al -1.23 -1.82 2.35; Cu 0.03 -0.07 3.96; Al -3.50 -0.45 1.97; Cu 0.05 3.62 2.00; Al -1.15 3.97 -0.24; Al -3.56 2.16 0.34; Al -1.16 -0.37 -4.01; Al 1.24 3.41 -2.12; Al -3.55 -2.24 -0.26; Al -3.56 0.20 -2.23; Cu 0.04 1.87 -3.77; Al 3.63 1.57 -1.52; Al 1.25 -2.25 -3.38; Cu 0.03 -3.87 -1.78; Al -1.16 -4.08 0.51; Al 3.64 -1.59 -1.62; Al 1.24 -3.63 2.03; Al 3.63 1.29 2.00; Al 1.26 2.12 3.65; Al 3.75 -1.70 2.01; Cu -2.33 -0.06 4.01; Cu 2.47 -0.08 3.96; Cu -2.35 3.64 2.00; Cu 4.80 -0.05 0.01; Cu 2.46 3.63 2.02; Cu -2.38 1.88 -3.78; Cu 2.44 1.87 -3.75; Cu -2.36 -3.87 -1.78; Cu 2.46 -3.87 -1.80; Al 1.24 -2.29 4.35; Al -3.58 3.39 -2.10; Al -3.56 -2.23 -3.38; Al 3.66 3.97 -0.25; Al 3.65 -0.39 -4.00; Al -3.54 -3.63 2.01; Al -1.16 4.11 -3.48; Al 1.25 0.28 -5.37; Al 3.66 -4.11 0.50; Al -1.15 -3.59 -4.05; Al -3.57 2.13 3.66; Al -1.16 -4.24 3.59; Al -1.15 1.55 5.53; Al -1.14 3.93 4.27; Cu 0.05 -1.96 -5.61; Al -1.16 -1.65 5.62; Al -3.56 -2.28 4.28; Cu 4.82 -0.08 3.97; Cu -4.76 3.62 2.00; Al 1.25 0.17 6.21; Cu -4.76 1.87 -3.75; Cu -2.34 -1.96 -5.62; Cu 2.46 -1.96 -5.62; Al -3.56 0.28 -5.36; Cu 4.84 -3.86 -1.78; Al -1.15 2.15 -6.00; Al 1.25 3.51 -5.31; Al 3.64 4.11 -3.46; Al 3.65 -3.59 -4.05; Al 3.65 -4.13 3.53; Al 3.65 1.54 5.52; Al 3.64 3.93 4.27; Al 3.65 -1.63 5.63; Cu 0.04 -3.92 5.83; Al 1.25 3.36 6.09; Al -3.56 0.17 6.23; Al -1.14 -0.30 -7.14; Al -3.56 3.51 -5.31; Al 3.65 2.14 -5.99; Al 1.26 -4.20 -5.90; Cu -2.35 -3.90 5.82; Cu 2.46 -3.91 5.81; Cu 4.85 -1.96 -5.62; Al -3.55 3.35 6.10; Al 1.26 -2.27 7.39; Cu 0.05 1.83 7.74; Al 1.26 1.51 -7.74; Al 3.66 -0.30 -7.14; Al -3.54 -4.20 -5.89; Al -1.14 -0.41 8.00; Al 1.26 -1.68 -7.83; Al -1.14 -3.48 -7.27; Cu -2.35 1.83 7.75; Cu 2.45 1.83 7.74; Cu 0.07 3.77 -7.57; Al -3.54 -2.26 7.39; Cu 4.84 -3.89 5.81; Al -1.15 4.06 7.49; Al -3.54 1.51 -7.74; Al -3.54 -1.68 -7.83; Cu -2.34 3.77 -7.57; Cu 2.46 3.77 -7.57; Al 3.66 -0.41 8.01; Al 3.66 -3.48 -7.28; Al -1.15 -3.63 8.07; Al 3.64 4.06 7.48; Cu -4.75 1.83 7.75; Cu 0.10 -0.06 -9.37; Al -1.14 2.15 -9.08; Al 1.26 0.26 9.35; Al 3.66 -3.62 8.07; Cu -2.36 -0.06 -9.37; Cu 2.44 -0.06 -9.37; Cu -4.73 3.77 -7.57; Cu 0.06 -1.99 9.62; Al 1.26 3.47 9.30; Al -3.54 0.26 9.36; Al 3.66 2.15 -9.08; Al -1.13 -2.25 -9.71; Al 1.27 -4.06 -9.11; Cu -2.34 -1.98 9.62; Cu 2.46 -1.98 9.62; Al -1.14 2.12 9.98; Cu -4.70 -0.06 -9.37; Al -3.54 3.46 9.31; Al -3.53 -4.07 -9.11; Al 3.67 -2.25 -9.71; Al 1.27 4.00 -9.84; Al 1.27 -4.22 9.89; Al 3.66 2.12 9.98; Cu 4.86 -1.99 9.62; Al -3.53 4.00 -9.84; Al -1.13 -0.31 11.14; Al -3.53 -4.22 9.89; Al -1.13 0.43 -11.35; Al 1.27 -1.41 -11.35; Al 1.27 1.58 -11.35; Al 3.67 -0.32 11.14; Al -1.13 -3.50 11.28; Al 1.27 1.49 11.73; Al -1.13 3.50 -11.35; Al 3.67 0.43 -11.35; Cu 0.07 -3.74 -11.35; Al -3.53 -1.41 -11.35; Al -3.53 1.58 -11.35; Al 1.27 -1.69 11.83; Cu 0.07 3.75 11.56; Cu -2.33 -3.74 -11.35; Cu 2.46 -3.74 -11.35; Al -3.53 1.49 11.73; Al 3.66 -3.50 11.28; Cu -2.34 3.75 11.57; Cu 2.46 3.75 11.56; Al 3.67 3.50 -11.35; Al -3.53 -1.69 11.84; Cu 4.87 -3.74 -11.35; Cu -4.73 3.75 11.56; Al -1.13 -2.25 -12.99; Al -1.13 2.14 13.08; Cu 0.10 -0.06 -13.34; Al 1.27 4.00 -12.87; Cu -2.36 -0.06 -13.34; Cu 2.44 -0.06 -13.34; Al 3.67 -2.25 -12.99; Al 3.67 2.14 13.08; Al 1.27 -4.08 13.10; Al -3.53 4.00 -12.87; Cu -4.70 -0.06 -13.34; Al -3.53 -4.08 13.10"}, "run_times": ["relaxations with the learned potential PET-MAD, which propose the guest's sites, 3 runs (96 to 168 atoms): 112 to 134 s each on 16 vCPUs (AMD EPYC).", "r²SCAN relaxation, 13 runs (96 to 168 atoms): 78 to 584 s each on 8 vCPUs (AMD EPYC, Intel Xeon).", "r²SCAN single point, with a search for lower electronic states, in the DFT code, 2 runs (96 atoms): 289 to 375 s each on 8 vCPUs (AMD EPYC).", "PBEsol stresses of the perfect crystal, for its lattice, in the DFT code (6 atoms): 51 s on 16 vCPUs (AMD EPYC).", "PBEsol single point, with a search for lower electronic states, in the DFT code, 2 runs (96 atoms): 152 to 158 s each on 8 vCPUs (AMD EPYC).", "RPBE stresses of the perfect crystal, for its lattice, in the DFT code (6 atoms): 49 s on 16 vCPUs (AMD EPYC).", "RPBE single point, with a search for lower electronic states, in the DFT code, 2 runs (96 atoms): 117 to 138 s each on 8 vCPUs (AMD EPYC).", "r²SCAN single point, with a search for lower electronic states, in the DFT code, 5 runs (168 atoms): 551 to 1,239 s each on 16 vCPUs (AMD EPYC, Intel Xeon).", "PBEsol single point, with a search for lower electronic states, in the DFT code, 4 runs (168 atoms): 178 to 584 s each on 16 vCPUs (AMD EPYC, AMD EPYC 9R45, Intel Xeon).", "RPBE single point, with a search for lower electronic states, in the DFT code, 4 runs (168 atoms): 306 to 449 s each on 16 vCPUs (AMD EPYC, Intel Xeon, Intel Xeon 6975P-C)."]}